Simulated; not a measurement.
{"formula": "Rb2Hg3S4", "space_group": "Ibam", "property": "point defect", "of": {"defect": "interstitial Rb"}, "method": {"name": "HSE06 supercell at one k-point, with the atoms held where r²SCAN+rVV10 left them after a search in PBEsol, and corrected for its size", "program": "VASP 6.6.1, with our DFT code for the band gap and the permittivities, and pydefect 0.10.1 for the correction"}, "notes": ["Charges from +1 to −1 were calculated, in a supercell of 54 atoms whose images lie 11.3 Å apart. There, at one mean-value k-point, away from Γ, VASP relaxed eight defect structures with PBEsol, and then, with r²SCAN+rVV10, the best at each charge that the defect held. A relaxation stops, often at its first step in the second functional, once it is predicted to gain under 4 meV more in the first or 8 meV in the second, and that gain is counted. One that runs out of steps may have up to 50 meV left. The size correction (after Kumagai and Oba) uses a static permittivity of 9 to 28 by axis.", "VASP then ran HSE06 on four of the defect's structures and on the perfect cell, with the atoms held. Those are the states that were stable in r²SCAN or might become so, and the hybrid hasn't tested any other charge. The valence-band top is the perfect cell's highest level, moved by r²SCAN's step from its k-point to the true top, and the gap of 2.7 eV is HSE06's by our DFT code. These values leave out spin–orbit coupling, which hardly changes the ground state's gap.", "Only its likeliest places were calculated, so a lower one may have been missed. Only the nearest neighbours are listed, so longer bonds may be left out.", "The remaining notes are on the crystal's structure and ground state.", "The gap in r²SCAN+rVV10 is typically 20 to 30% too narrow, by our tests."], "caution": "Some of these results are doubtful; see the notes after them.", "structure": {"cell": {"a": 6.2, "b": 11.28, "c": 14.029}, "sites": [["Rb", "8j", 0.2379, 0.3797, 0], ["Hg", "4a", 0, 0, 0.25], ["Hg", "8g", 0, 0.3435, 0.25], ["S", "16k", 0.2256, 0.1316, 0.1354]], "relaxed_in": "r²SCAN+rVV10", "starting_structure": "a calculated one from the Open Quantum Materials Database"}, "values": {"host_band_gap_eV": 2.73, "stable_charges": [1], "further_charges_may_be_stable": true, "transition_levels": []}, "ground_state": {"method": "r²SCAN+rVV10", "program": "our DFT code", "energy_above_hull_meV_per_atom": 0, "magnetic_order": "none"}, "notes_on_the_results": {"notes": ["The study in r²SCAN has these doubts. A charge more negative than 0 would be unusual for this defect, and isn't counted. Whether a charge more negative than +1 is stable isn't known, since that turns on an energy that this method can't give. The hybrid ran only on its structures, so a level beside a charge of −1 isn't settled here either.", "As the Fermi level rises through the gap, the defect's charge seems to go from +1 to −1. (+1/−1) isn't settled, and came out 2.25 eV above the valence-band top and 0.48 eV below the conduction-band bottom. It takes more than one electron at once (negative U), and there the charge 0 lies 0.47 eV higher by a hydrogen-like estimate.", "Counting from the valence-band top, the study from r²SCAN+rVV10's energies, in the same gap, has (+1/−1) at 2.11 eV. Not all of that study's levels are settled.", "At a charge of +1, it has 2 Rb at 3.02 to 3.10 Å, 4 S at 3.09 to 3.23 Å and 1 Hg at 3.62 Å, and 2 Rb atoms have moved 0.9 to 1.2 Å away from it. At a charge of −1, it has 6 Hg at 3.06 to 4.04 Å, 4 S at 3.06 to 3.34 Å and 2 Rb at 3.13 to 4.23 Å, and one Hg atom has moved 1.7 Å away from it.", "At a charge of −1 the defect has more electrons than its kind usually holds. The extra electrons may be trapped on the host's atoms beside it, and no run shows whether they would be lower if trapped far away.", "HSE06 often makes so wide a gap too narrow, by a few tenths of an eV or, in the widest, by over 2 eV, so levels may lie further from one edge or both than is given, and one just inside the true gap may be missed."], "on_the_method": {"known_error": "This sort of defect wasn't checked systematically, but donors' levels deeper than 0.1 eV were 0.3 eV from measured ones on average, and anion vacancies' 0.5 eV."}}, "run_times": {"this_property": ["Our DFT code, r²SCAN single point, 2 runs (18 atoms): 13 s (24 k-points) and 29 s (80 k-points) on 4 vCPUs (Intel Xeon).", "Our DFT code, r²SCAN single point with band energies, 2 runs (18 atoms, 24 k-points): 11 s (bands at 33 k-points) and 16 s (bands at 59 k-points) on 16 vCPUs (Intel Xeon).", "Our DFT code, r²SCAN single point with band energies (18 atoms, 45 k-points, bands at 4 k-points): 19 s on 4 vCPUs (Intel Xeon).", "Our DFT code, HSE06 single point with band energies (18 atoms, 24 k-points, bands at 2 k-points): 3.3 min on 16 vCPUs (Intel Xeon).", "Our DFT code, r²SCAN DFPT Γ-point phonons, permittivity and Born charges with their ground state (18 atoms, 45 k-points, further k-points of its own for the field's response): 2.4 min on 16 vCPUs (Intel Xeon).", "pydefect, finite-size charge corrections, 12 runs: 2 to 3 s each on 4 vCPUs (AMD EPYC), summing to 28 s.", "Its runs, timed or not, include those on the perfect crystal, and the semilocal search for the defect's structures."]}}